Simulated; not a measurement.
{"formula": "PrAlSi2", "space_group": "P-3m1", "property": "orbital make-up of the electronic states", "method": {"name": "r²SCAN, with Löwdin's projections of the states", "program": "our DFT code", "known_error": "In our tests on 61 crystals, our DFT code and VASP agreed within 0.05 eV on a centre and 1 point on a share nine times in ten, but another choice of orbitals often changes a share by 10 to 60% of itself, and typically moves a centre by 0.1 eV, or by 0.3 for an early metal's d and 0.7 for a metal's p."}, "notes": ["Our DFT code projects the states on free atoms' orbitals, made orthogonal by Löwdin's method, and our own script averages over energy, so counts and shares are approximate.", "A shell's centre is the mean energy of the middle 80% of its filled states, over all its element's atoms, and its marks are the means around their 10% and 90% points. Its count includes its share of the bonds, so a formally empty shell has one too.", "Energies are from the Fermi level, and states are counted down to −17 eV. A shell may have gaps between its marks, so its centre is a mean and needn't be a level. Weight in a distant band can pull a mark far out, and the centre too.", "Densities of states are of both spins, and are converged to about 5%, except beside narrow peaks and in dips. Those at the Fermi level are averaged over about 0.1 eV, so beside a steep edge they take in its tail.", "The rest of the states lies in shells that aren't named, such as most elements' outer s, or in no orbital, as between the atoms. Most metals' empty p shells aren't projected on, so their neighbours' counts and shares take in part of that weight.", "The d shell of Pr is wide enough to take in part of the neighbours' states, so its weight in the filled states and at the Fermi level can be too high.", "The remaining notes are on the crystal's structure and ground state.", "Pr is calculated as trivalent, with its 4f electrons held in the core, so their moment and levels are left out. Its PAW file is pslibrary's, regenerated with an added f projector that was set by agreement with VASP."], "values": {"filled_shells": {"Pr 5d": {"electrons_per_atom": 2.4, "centre_eV": -2.71, "lower_mark_eV": -7.7, "upper_mark_eV": -0.6}, "Al 3p": {"electrons_per_atom": 1.9, "centre_eV": -4.92, "lower_mark_eV": -9.6, "upper_mark_eV": -2.0}, "Si 3p": {"electrons_per_atom": 3.0, "centre_eV": -3.6, "lower_mark_eV": -7.1, "upper_mark_eV": -1.3}}, "states_at_the_fermi_level_per_eV_per_atom": 0.26, "mean_states_per_eV_per_atom_in_ranges_from_the_fermi_level": {"−1.5 to 0 eV": 0.28, "−0.3 to 0 eV": 0.18, "0 to 0.3 eV": 0.37, "0 to 1.5 eV": 0.45}, "shares_at_the_fermi_level_percent": {"Pr 5d": 35, "Si 3p": 27, "Al 3p": 10, "the rest": 27}, "states_at_the_fermi_level_per_eV_per_atom_of_its_element": {"Pr 5d": 0.36, "Al 3p": 0.1, "Si 3p": 0.14}}, "structure": {"cell": {"a": 4.167, "c": 11.266}, "sites": [["Pr", "2c", 0, 0, 0.1814], ["Al", "2d", "1/3", "2/3", 0.4171], ["Si", "2d", "1/3", "2/3", 0.0051], ["Si", "2d", "1/3", "2/3", 0.6431]], "relaxed_in": "r²SCAN", "starting_structure": "a calculated one from the Materials Project"}, "ground_state": {"method": "r²SCAN", "program": "our DFT code", "energy_above_hull_meV_per_atom": 27, "magnetic_order_without_4f_moments": "none"}, "notes_on_the_results": {"notes": ["Within 1.5 eV of the Fermi level the density of states, per eV and atom and averaged over about 0.1 eV, is highest (0.70) at the upper end of that range. Within 1.5 eV of the Fermi level it is lowest (0.16) at −0.15 eV."]}, "run_times": {"this_property": ["Our DFT code, r²SCAN single point with density of states (8 atoms, 400 k-points, 1,944-point k-mesh for the density of states): 12 s on 16 vCPUs (AMD EPYC)."]}}